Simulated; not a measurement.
{"formula": "Pr(HSeO3)(SeO3)", "space_group": "Pca2_1", "property": "electric field gradients and quadrupole couplings", "method": {"name": "r²SCAN+rVV10", "program": "our DFT code", "known_error": "In our tests on 74 crystals, 83 quadrupole couplings of various elements lay typically 10% from the measured ones, and within 25% four times in five, though small ones can be far off."}, "notes": ["The gradients are for atoms at rest. Vzz is the tensor's principal value of largest size. A coupling is the size of eQVzz/h, for the isotope's tabulated quadrupole moment Q (Stone, IAEA, INDC(NDS)-0833, 2021). A site's number counts its element's sites in the structure's order.", "Our tests had no ²H. Where water or a CH₃, NH₃ or NH₄ group turns, a measured coupling is an average, and can be far smaller.", "Any hyperfine field from the 4f moments of Pr is left out.", "The remaining notes are on the crystal's structure and ground state.", "Pr is calculated as trivalent, with its 4f electrons held in the core, so their moment and levels are left out. Its PAW file is pslibrary's, regenerated with an added f projector that was set by agreement with VASP.", "Pr's filled 4f level can really lie above the anions' bands, and narrow the gap greatly.", "The gap in r²SCAN+rVV10 is usually too narrow, unless a real 4f level lies inside it."], "caution": "Some of these results are doubtful; see the notes after them.", "values": {"sites": {"Pr1": {"Vzz_1e21_V_per_m2": null}, "Pr2": {"Vzz_1e21_V_per_m2": null}, "H1": {"Vzz_1e21_V_per_m2": 2.08, "asymmetry": 0.17, "isotope": "2H", "quadrupole_coupling_size_MHz": 0.144, "highest_NQR_line_MHz": 0.114}, "H2": {"Vzz_1e21_V_per_m2": 3.0, "asymmetry": 0.16, "isotope": "2H", "quadrupole_coupling_size_MHz": 0.207, "highest_NQR_line_MHz": 0.164}, "Se1": {"Vzz_1e21_V_per_m2": -36.4, "asymmetry": 0.1}, "Se2": {"Vzz_1e21_V_per_m2": -38.0, "asymmetry": 0.31}, "Se3": {"Vzz_1e21_V_per_m2": -36.3, "asymmetry": 0.2}, "Se4": {"Vzz_1e21_V_per_m2": -36.8, "asymmetry": 0.12}, "O1": {"Vzz_1e21_V_per_m2": 14.0, "asymmetry": 0.17, "Vzz_axis": "towards a neighbouring Se", "isotope": "17O", "quadrupole_coupling_size_MHz": 8.65, "highest_NQR_line_MHz": 2.58}, "O2": {"Vzz_1e21_V_per_m2": 14.4, "asymmetry": 0.18, "Vzz_axis": "towards a neighbouring Se", "isotope": "17O", "quadrupole_coupling_size_MHz": 8.9, "highest_NQR_line_MHz": 2.65}, "O3": {"Vzz_1e21_V_per_m2": 13.6, "asymmetry": 0.23, "Vzz_axis": "towards a neighbouring Se", "isotope": "17O", "quadrupole_coupling_size_MHz": 8.43, "highest_NQR_line_MHz": 2.5}, "O4": {"Vzz_1e21_V_per_m2": 13.4, "asymmetry": 0.1, "Vzz_axis": "towards a neighbouring Se", "isotope": "17O", "quadrupole_coupling_size_MHz": 8.33, "highest_NQR_line_MHz": 2.49}, "O5": {"Vzz_1e21_V_per_m2": 14.0, "asymmetry": 0.07, "Vzz_axis": "towards a neighbouring Se", "isotope": "17O", "quadrupole_coupling_size_MHz": 8.64, "highest_NQR_line_MHz": 2.59}, "O6": {"Vzz_1e21_V_per_m2": -13.1, "asymmetry": 0.87, "Vzz_axis": "at 89° to the line to its nearest atom, an H", "isotope": "17O", "quadrupole_coupling_size_MHz": 8.11, "highest_NQR_line_MHz": 2.19}, "O7": {"Vzz_1e21_V_per_m2": -11.7, "asymmetry": 0.97, "isotope": "17O", "quadrupole_coupling_size_MHz": 7.24, "highest_NQR_line_MHz": 1.92}, "O8": {"Vzz_1e21_V_per_m2": 14.0, "asymmetry": 0.25, "Vzz_axis": "towards a neighbouring Se", "isotope": "17O", "quadrupole_coupling_size_MHz": 8.64, "highest_NQR_line_MHz": 2.56}, "O9": {"Vzz_1e21_V_per_m2": 14.0, "asymmetry": 0.12, "Vzz_axis": "towards a neighbouring Se", "isotope": "17O", "quadrupole_coupling_size_MHz": 8.68, "highest_NQR_line_MHz": 2.6}, "O10": {"Vzz_1e21_V_per_m2": 13.4, "asymmetry": 0.08, "Vzz_axis": "towards a neighbouring Se", "isotope": "17O", "quadrupole_coupling_size_MHz": 8.29, "highest_NQR_line_MHz": 2.48}, "O11": {"Vzz_1e21_V_per_m2": 12.8, "asymmetry": 0.07, "Vzz_axis": "towards a neighbouring Se", "isotope": "17O", "quadrupole_coupling_size_MHz": 7.94, "highest_NQR_line_MHz": 2.38}, "O12": {"Vzz_1e21_V_per_m2": 13.8, "asymmetry": 0.15, "Vzz_axis": "towards a neighbouring Se", "isotope": "17O", "quadrupole_coupling_size_MHz": 8.56, "highest_NQR_line_MHz": 2.56}}}, "structure": {"cell": {"a": 8.403, "b": 7.057, "c": 18.607}, "sites": [["Pr", "4a", 0.051, 0.0785, 0], ["Pr", "4a", 0.1534, 0.5764, 0.0854], ["H", "4a", 0.0921, 0.2766, 0.8024], ["H", "4a", 0.1646, 0.2014, 0.2864], ["Se", "4a", 0.0974, 0.4302, 0.4433], ["Se", "4a", 0.1325, 0.5586, 0.7375], ["Se", "4a", 0.1699, 0.9154, 0.3461], ["Se", "4a", 0.1952, 0.0624, 0.6411], ["O", "4a", 0.0164, 0.1418, 0.6133], ["O", "4a", 0.0038, 0.1913, 0.8652], ["O", "4a", 0.0401, 0.73, 0.9726], ["O", "4a", 0.0742, 0.5971, 0.5105], ["O", "4a", 0.0872, 0.5282, 0.6503], ["O", "4a", 0.0796, 0.1178, 0.3057], ["O", "4a", 0.1714, 0.3191, 0.7638], ["O", "4a", 0.17, 0.2267, 0.113], ["O", "4a", 0.1803, 0.6311, 0.2255], ["O", "4a", 0.2072, 0.992, 0.4296], ["O", "4a", 0.2187, 0.9023, 0.5709], ["O", "4a", 0.2241, 0.356, 0.9733]], "relaxed_in": "r²SCAN+rVV10", "starting_structure": "a calculated one from the Materials Project"}, "ground_state": {"method": "r²SCAN+rVV10", "program": "our DFT code", "energy_above_hull_meV_per_atom": 0, "magnetic_order_without_4f_moments": "none"}, "notes_on_the_results": {"notes": ["In 10²¹ V/m², Vzz comes out as +4.47 (asymmetry 0.52) at Pr1 and +4.08 (asymmetry 0.45) at Pr2. That isn't given as a value, since the 4f electrons are frozen as a round shell, which leaves out their own gradient.", "By Löwdin's projections, O1's p orbital along the axis of Vzz holds 1.39 electrons, and the two across it 1.79 each on average; O2's p orbital along the axis of Vzz holds 1.38 electrons, and the two across it 1.78 each on average; O9's p orbital along the axis of Vzz holds 1.39 electrons, and the two across it 1.78 each on average. These counts move charge from anions to cations, so they compare only between sites with like neighbours, and to about 0.03 electron. In our tests such counts followed large changes of a gradient, but not always those of about 10%.", "Where the asymmetry is near 1, Vzz's sign and axis say little."]}, "run_times": {"this_property": ["Our DFT code, r²SCAN+rVV10 single point with electric field gradients (80 atoms, 40 k-points): 5.6 min on 16 vCPUs (Intel Xeon).", "Our DFT code, r²SCAN+rVV10 single point (80 atoms, 40 k-points): 4.2 min on 16 vCPUs (Intel Xeon).", "Together these used 2.6 vCPU-hours."]}}